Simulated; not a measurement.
{"formula": "LiGeTe2", "space_group": "P-1", "property": "refractive index and optical absorption", "method": {"name": "r²SCAN+rVV10 by independent particles, moved to HSE06's gap, without excitons, local fields, phonons or spin–orbit coupling", "program": "dft", "known_error": "In our tests on 54 crystals with direct gaps over 1.2 eV, it missed the refractive index measured below the gap by 3% on average, while Abbe numbers were about a quarter too high, and absorption near the edge was often only half the measured."}, "notes": ["If p, d or f levels of Te form a band edge, spin–orbit coupling mixes them, which can brighten a weak or forbidden transition, though not one that parity forbids, and can shrink the spread between polarisations.", "Coordinates of k are in the reciprocal axes of the conventional cell.", "The remaining notes are on the crystal's structure and ground state.", "Without spin–orbit coupling, a narrow gap in r²SCAN+rVV10 of a compound of Sb, Te, Hg or Tl can be too wide as well as too narrow."], "caution": "Some of these results are doubtful; see the notes after them.", "values": {"refractive_index_at_long_wavelengths": 2.99, "electronic_permittivity": 8.94, "refractive_index_at_589_nm": 3.44, "refractive_index_at_589_nm_by_polarisation": {"at 23° from b": 3.08, "nearly perpendicular to the ab plane": 3.46, "at 8° from a": 3.74}, "birefringence_at_long_wavelengths": 0.336, "birefringence_at_589_nm": 0.661, "abbe_number": null, "onset_of_direct_absorption_at_1_per_μm_eV": 1.43, "onset_above_band_gap_eV": 0.44, "onset_of_direct_absorption_at_10_per_μm_eV": 1.94, "direct_absorption_at_589_nm_per_μm": 12, "efficiency_of_an_ideal_solar_cell_0.5_μm_thick_by_direct_absorption_percent": 20.7}, "structure": {"cell": {"a": 7.262, "b": 9.113, "c": 11.342, "alpha": 75.89, "beta": 77.15, "gamma": 70.77}, "sites": [["Li", "1a", 0, 0, 0], ["Li", "1f", 0.5, 0, 0.5], ["Li", "2i", 0.0149, 0.3498, 0.6889], ["Li", "2i", 0.4704, 0.321, 0.1785], ["Ge", "2i", 0.039, 0.0398, 0.2928], ["Ge", "2i", 0.0487, 0.742, 0.5975], ["Ge", "2i", 0.066, 0.6105, 0.95], ["Te", "2i", 0.2435, 0.3332, 0.4273], ["Te", "2i", 0.2499, 0.1501, 0.092], ["Te", "2i", 0.2556, 0.0126, 0.7531], ["Te", "2i", 0.2656, 0.6668, 0.0811], ["Te", "2i", 0.2742, 0.5199, 0.7431], ["Te", "2i", 0.3003, 0.8018, 0.4005]], "relaxed_in": "r²SCAN+rVV10", "starting_structure": "a calculated one from the Materials Project"}, "ground_state": {"method": "r²SCAN+rVV10", "program": "dft", "energy_above_hull_meV_per_atom": 0, "magnetic_order": "none"}, "notes_on_the_results": {"notes": ["Every transition is moved up by 0.40 eV, which makes the least direct gap 1.23 eV, as in HSE06. The band gap in HSE06 is 0.99 eV, and without phonons nothing is absorbed between the two.", "The transition across r²SCAN+rVV10's least direct gap, at a point near k = (0.03, 0.46, 0.44), is weak: its Kane energy 2|p|²/m is 0.10 eV, as a mean over polarisations. The first transition at that point whose mean Kane energy is 1 eV or more lies 0.56 eV higher.", "Some polarisation reaches 1 per μm at 1.31 eV, and at 1.48 eV all of them do, a spread of 0.16 eV. The first polarisation lies at 27° from b and the last at 38° from a, 64° apart.", "Up to 8 eV, the mean ε₂, smoothed by 0.1 eV, has peaks of 9.8 at 3.8 eV and 12 at 5.4 eV.", "Light of 589 nm lies above the direct gap, so the index there is the real part of a complex one, which we haven't tested and which can change fast with the wavelength. The mean index doesn't rise from 656 nm to 486, where it is 3.51 and 3.33, so it has no Abbe number.", "Sunlight (AM1.5G) offers 48.7 mA/cm² above the band gap of 0.99 eV, of which a film 500 nm thick on a mirror, with no reflection at its front, absorbs 32.6 by direct transitions. With only the radiative loss of a perfect absorber with that gap, a film's efficiency would be 20.7%.", "Spin–orbit coupling, which is left out, narrows the least direct gap by 0.06 eV, and may move the onsets by as much.", "The onsets share the error of HSE06's gap. In our tests on 27 semiconductors to which it gave under 1 eV, HSE06 missed the measured gap by 0.2 eV on average."]}, "run_times": {"this_property": ["HSE06 single point with band energies (24 atoms, 18 k-points, bands at 10 k-points): 68 s on 32 vCPUs (Intel Xeon).", "r²SCAN+rVV10 single point with independent-particle optics (24 atoms, 60 k-points, 267 bands, k·p interpolation between the k-points): 89 s on 16 vCPUs (AMD EPYC).", "r²SCAN+rVV10 single point with independent-particle optics (24 atoms, 60 k-points, 1 k-point for the optics, 37 empty bands): 47 s on 16 vCPUs (AMD EPYC).", "Together these used 73 vCPU-minutes."]}}